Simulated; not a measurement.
{"formula": "KLiInF5", "space_group": "C2/c", "property": "refractive index and optical absorption", "method": {"name": "r²SCAN by independent particles, moved to HSE06's gap, without excitons, local fields, phonons or spin–orbit coupling", "program": "dft", "known_error": "In our tests on 54 crystals with direct gaps over 1.2 eV, it missed the refractive index measured below the gap by 3% on average, while Abbe numbers were about a quarter too high, and absorption near the edge was often only half the measured."}, "notes": ["The onsets rest on HSE06's gap, which is too narrow in such halides, and leave out excitons, which lower a real edge and so take back part of that error. In our tests on five, that gap lay from 1.5 eV under the measured edge of absorption to 0.3 above it.", "The remaining notes are on the crystal's structure and ground state.", "The gap of a halide in r²SCAN is typically 25 to 35% too narrow, by our tests."], "structure": {"cell": {"a": 7.118, "b": 9.656, "c": 7.87, "beta": 113.64}, "sites": [["K", "4e", 0, 0.34, 0.25], ["Li", "4e", 0, 0.6888, 0.25], ["In", "4a", 0, 0, 0], ["F", "4e", 0, 0.073, 0.25], ["F", "8f", 0.096, 0.196, 0.6084], ["F", "8f", 0.1991, 0.4343, 0.9104]], "relaxed_in": "r²SCAN", "starting_structure": "a calculated one from the Alexandria database"}, "values": {"refractive_index_at_long_wavelengths": 1.39, "electronic_permittivity": 1.95, "refractive_index_at_589_nm": 1.4, "refractive_index_at_589_nm_by_polarisation": {"at 11° from c": 1.39, "at 34° from a": 1.4, "along b": 1.41}, "birefringence_at_long_wavelengths": 0.012, "birefringence_at_589_nm": 0.013, "abbe_number": 88, "onset_of_direct_absorption_at_1_per_μm_eV": 7.73, "onset_above_band_gap_eV": 0.29, "onset_of_direct_absorption_at_10_per_μm_eV": 8.15, "direct_absorption_at_589_nm_per_μm": 0, "efficiency_of_an_ideal_solar_cell_0.5_μm_thick_by_direct_absorption_percent": 0.0}, "ground_state": {"method": "r²SCAN", "program": "dft", "energy_above_hull_meV_per_atom": 13, "magnetic_order": "none"}, "notes_on_the_results": {"notes": ["Every transition is moved up by 1.35 eV, which makes the least direct gap 7.45 eV, as in HSE06. That is also its band gap, to within 0.02 eV.", "The transition across r²SCAN's least direct gap, at Γ, is forbidden or nearly so: its Kane energy 2|p|²/m is under 0.01 eV. The first transition at that point whose mean Kane energy is 1 eV or more lies 0.33 eV higher.", "Some polarisation reaches 1 per μm at 7.66 eV, and at 7.78 eV all of them do, a spread of 0.12 eV. The first polarisation lies at 56° from c and the last at 29° from a, 87° apart.", "Up to 14 eV, the mean ε₂, smoothed by 0.1 eV, has peaks of 0.92 at 9.8 eV and 0.97 at 11.8 eV."]}, "run_times": {"this_property": ["HSE06 single point with band energies (16 atoms, 24 k-points, bands at 4 k-points): 16 s on 16 vCPUs (Intel Xeon).", "r²SCAN single point with independent-particle optics (16 atoms, 84 k-points, 116 bands, k·p interpolation between the k-points): 51 s on 4 vCPUs (AMD EPYC).", "r²SCAN single point with independent-particle optics (16 atoms, 84 k-points, 1 k-point for the optics, 36 empty bands): 18 s on 4 vCPUs (AMD EPYC).", "Together these used 8.9 vCPU-minutes."]}}